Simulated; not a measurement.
{"formula": "La2Ru2B2C", "space_group": "C2/m", "property": "relaxed structure and formation energy", "method": {"name": "r²SCAN", "program": "dft", "known_error": "On alloys and other crystals with few anions or none in our tests, it missed measured formation enthalpies by 0.05 eV per atom and volumes by 1.5% on average. Its competing phases and elements may have used any of our builds. Put on one zero, their energies agreed within 0.13 meV per atom in nine of ten, but about one magnetic run in fifty ended in another state."}, "notes": ["A learned potential took the relaxation's first steps, and DFT finished it. No distortion of lower symmetry was looked for, except any that an order of spins or orbitals brings, so the crystal may be unstable against one.", "The hull is built from a list of measured and predicted phases of these elements, in the same method. Most of those were relaxed by a learned potential and then loosely by DFT, which in a few left the potential's cell as it was.", "In our tests the cohesive energies of 22 transition metals missed by 0.4 eV per atom on average, and a compound carries its elements' errors in proportion.", "The states at the Fermi level are averaged over about 0.1 eV.", "Our list of phases has no other structure of this formula, so none was compared."], "structure": {"cell": {"a": 11.025, "b": 3.804, "c": 6.933, "beta": 125.55}, "sites": [["La", "4i", 0.4367, 0, 0.6786], ["Ru", "4i", 0.1986, 0, 0.0888], ["B", "4i", 0.2058, 0, 0.7828], ["C", "2a", 0, 0, 0]], "relaxed_in": "r²SCAN", "before_relaxation": {"source": "a calculated one from the Alexandria database", "space_group": "C2/m", "cell": {"a": 11.093, "b": 3.807, "c": 6.936, "beta": 125.86}, "sites": [["La", "4i", 0.4361, 0, 0.678], ["Ru", "4i", 0.1995, 0, 0.09], ["B", "4i", 0.2038, 0, 0.7789], ["C", "2a", 0, 0, 0]]}}, "values": {"formation_energy_eV_per_atom": -0.466, "energy_above_hull_meV_per_atom": 52, "cohesive_energy_eV_per_atom": 6.24, "band_gap_eV": 0.0, "states_at_fermi_level_per_eV_per_atom": 0.45, "unenhanced_sommerfeld_coefficient_mJ_per_K2_per_mol_of_atoms": 1.07, "density_g_per_cm3": 7.21, "volume_Å3_per_atom": 16.9, "magnetic_order": "none", "dimensions_of_bonding": 3, "is_polar": false, "nearest_neighbours_Å": {"Ru–C": 1.9, "Ru–B": 2.1, "La–C": 2.69}, "neighbours": {"La": "2 C at 2.69 Å (90° apart), 6 B at 3.02 to 3.52 Å, 6 Ru (2 at 3.24, 1 at 3.34 and 3 at 3.35 Å) and 6 La at 3.48 to 3.85 Å", "Ru": "1 C at 1.90 Å, 3 B (2 at 2.10 and 1 at 2.17 Å), 2 Ru at 2.84 Å and 6 La (2 at 3.24, 1 at 3.34 and 3 at 3.35 Å)", "B": "3 Ru (2 at 2.10 and 1 at 2.17 Å) and 5 La (1 at 3.02, 2 at 3.23 and 2 at 3.24 Å)", "C": "2 Ru at 1.90 Å (180° apart) and 4 La at 2.69 Å"}, "lowest_mixture_of_other_formulas": [{"formula": "LaRu2B2", "space_group": "Fddd", "share_of_atoms": 0.627, "formation_energy_eV_per_atom": -0.593, "structure_is_by_analogy": true}, {"formula": "La2BC2", "space_group": "C2/m", "share_of_atoms": 0.175, "formation_energy_eV_per_atom": -0.435, "structure_is_from": "OQMD"}, {"formula": "La11Ru3C18", "space_group": "R-3", "share_of_atoms": 0.129, "formation_energy_eV_per_atom": -0.375, "structure_is_by_analogy": true}, {"formula": "La2Ru", "space_group": "Pnma", "share_of_atoms": 0.069, "formation_energy_eV_per_atom": -0.319, "structure_is_from": "OQMD"}], "energy_above_that_mixture_meV_per_atom": 52}, "notes_on_the_results": {"notes": ["The formation energy is relative to double hcp La, hcp Ru, α-rhombohedral B and graphite.", "No lower state came from starting with parallel or opposed spins."]}, "run_times": {"relaxation_and_ground_state": ["The learned potential PET-MAD, first guess at the structure, which DFT may not use (7 atoms): 13 s on 4 vCPUs (AMD EPYC).", "r²SCAN single point, 7 runs (7 atoms): from 10 s (288 k-points, light settings) to 22 s (288 k-points, spin-polarised, light settings) on 4 vCPUs (AMD EPYC), summing to 1.7 min.", "r²SCAN single point, 5 runs: from 8 s (14 atoms, 144 k-points, spin-polarised, light settings) to 11 s (14 atoms, 150 k-points, spin-polarised, light settings) on 16 vCPUs (AMD EPYC), summing to 49 s.", "r²SCAN relaxation (7 atoms, 360 k-points, 6 steps): 13 s on 16 vCPUs (AMD EPYC).", "r²SCAN single point with band energies (7 atoms, 360 k-points, bands at 482 k-points): 10 s on 16 vCPUs (AMD EPYC).", "Together these used 27 vCPU-minutes."]}}